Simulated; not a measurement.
{"formula": "RbCeTeS", "space_group": "R3m", "property": "refractive index and optical absorption", "method": {"name": "r²SCAN+rVV10 by independent particles, moved to HSE06's gap, without excitons, local fields, phonons or spin–orbit coupling", "program": "dft", "known_error": "We have no test on magnets, and in our tests on 54 other crystals with direct gaps over 1.2 eV, it missed the refractive index measured below the gap by 3% on average."}, "notes": ["Spin–orbit coupling, which is left out, splits a partly filled f shell, and may change the gap and this spectrum markedly.", "The onsets share the error of HSE06's gap. We have no test on such magnets, and in our tests on 44 magnetic insulators of 3d metals HSE06 missed the measured gap by 0.7 eV on average.", "The remaining notes are on the crystal's structure and ground state.", "r²SCAN leaves the 4f electron of trivalent Ce at the Fermi level, which can make an insulator a metal. A partly filled 4f shell has several states in r²SCAN, and a calculation can end in one that is up to 0.1 eV per atom above the lowest.", "r²SCAN+rVV10 can choose the wrong magnetic order, or give one to a crystal that really has none."], "caution": "Some of these results are doubtful; see the notes after them.", "structure": {"cell": {"a": 4.436, "c": 24.146}, "sites": [["Rb", "3a", 0, 0, 0], ["Ce", "3a", 0, 0, 0.4847], ["Te", "3a", 0, 0, 0.2298], ["S", "3a", 0, 0, 0.7609]], "relaxed_in": "r²SCAN+rVV10", "starting_structure": "a calculated one from the Open Quantum Materials Database"}, "values": {"refractive_index_at_long_wavelengths": 2.19, "electronic_permittivity": 4.79, "refractive_index_at_589_nm": 2.31, "refractive_index_at_589_nm_by_polarisation": {"across c": 2.35, "along c": 2.21}, "birefringence_at_long_wavelengths": 0.103, "birefringence_at_589_nm": 0.141, "abbe_number": null, "onset_of_direct_absorption_at_1_per_μm_eV": 2.48, "onset_above_band_gap_eV": 0.12, "onset_of_direct_absorption_at_10_per_μm_eV": 3.9, "direct_absorption_at_589_nm_per_μm": 0, "efficiency_of_an_ideal_solar_cell_0.5_μm_thick_by_direct_absorption_percent": 8.2}, "ground_state": {"method": "r²SCAN+rVV10", "program": "dft", "energy_above_hull_meV_per_atom": 28, "magnetic_order": "antiferromagnetic", "kind_of_order_is_decided_in_this_method": false}, "notes_on_the_results": {"notes": ["Every transition is moved up by 1.46 eV, which makes the least direct gap 2.44 eV, as in HSE06. The band gap in HSE06 is 2.36 eV, and without phonons nothing is absorbed between the two.", "The transition across r²SCAN+rVV10's least direct gap is forbidden or nearly so: its Kane energy 2|p|²/m is under 0.01 eV. No transition at that point up to 3.0 eV higher has a mean Kane energy of 1 eV.", "Some polarisation reaches 1 per μm at 2.45 eV, and at 3.00 eV all of them do, a spread of 0.55 eV. By axis, it is first reached at 2.46 eV across c and 3.00 eV along c. In between, the strongest absorption falls back to 0.92 per μm, at 2.72 eV.", "Up to 9 eV, the mean ε₂, smoothed by 0.1 eV, has peaks of 5.9 at 4.5 eV and 7.6 at 7.6 eV.", "The mean index rises by 0.1188 from 656 to 486 nm, for an Abbe number of 11.0, which doesn't count, since the crystal absorbs at or near those wavelengths.", "Sunlight (AM1.5G) offers 8.1 mA/cm² above the band gap of 2.36 eV, of which a film 500 nm thick on a mirror, with no reflection at its front, absorbs 4.4 by direct transitions. With only the radiative loss of a perfect absorber with that gap, a film's efficiency would be 8.2%. That is as uncertain as the absorption near the edge.", "The shift exceeds the gap that it corrects, so the strength of the absorption near the edge is uncertain. Where that absorption is strong, the index is uncertain too, even at long wavelengths. In a magnet one shift for all transitions is crude, and those within an ion's own shell, which colour many such crystals, are missing. If p, d or f levels of Te form a band edge, spin–orbit coupling mixes them, which can brighten a weak or forbidden transition, though not one that parity forbids, and can shrink the spread between polarisations. r²SCAN+rVV10 misplaces the f levels of Ce, so the transitions from or to them are unreliable.", "The order of its spins splits polarisations that the given structure makes alike, so the spread of the onsets is unsure, and the birefringence may owe something to that order.", "The remaining notes are on the crystal's structure and ground state.", "The magnetic order is undecided, since the lowest states are too close to rank with confidence.", "The gap depends on the order: in r²SCAN+rVV10 and on the same k-points, another state, with a net moment of 1.0 μB per formula unit, has a gap that is 0.06 eV narrower.", "Beside the open 4f shell of trivalent Ce, the gap in r²SCAN+rVV10 usually opens at the 4f levels, and one of this size was typically a third of HSE06's in our tests."]}, "run_times": {"this_property": ["HSE06 single point with band energies (8 atoms, 30 k-points, bands at 5 k-points, spin-polarised): 2.3 min on 16 vCPUs (AMD EPYC).", "r²SCAN+rVV10 single point with independent-particle optics, 2 runs (8 atoms, 196 k-points, spin-polarised): 95 s (1 k-point for the optics, 38 empty bands) and 9.5 min (72 empty bands, k·p interpolation between the k-points) on 16 vCPUs (Intel Xeon).", "Together these used 3.6 vCPU-hours."]}}